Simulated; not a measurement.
{"formula": "Ca3Ag3AsP2", "space_group": "P-62m", "property": "plasma frequency and Fermi velocity", "method": {"name": "r²SCAN", "program": "The DFT code and BoltzTraP2 26.3.1", "known_error": "In our tests on 28 metals, its plasma frequencies missed the measured ones by 13% in the median and were mostly too high, most of all in the magnets Fe and FeSn, at 1.7 and 2.6 times the measured."}, "caution": "Some of these results are doubtful; see the notes after them.", "values": {"plasma_frequency_eV": null, "rms_fermi_velocity_1e5_m_per_s": null, "resistivity_times_mean_free_path_1e-16_ohm_m2": null}, "structure": {"cell": {"a": 7.087, "c": 4.22}, "sites": [["Ca", "3f", 0.4159, 0, 0], ["Ag", "3g", 0.7419, 0, 0.5], ["As", "1a", 0, 0, 0], ["P", "2d", "1/3", "2/3", 0.5]], "relaxed_in": "r²SCAN", "starting_structure": "a calculated one from the Open Quantum Materials Database"}, "ground_state": {"method": "r²SCAN", "program": "dft", "energy_above_hull_meV_per_atom": 0, "magnetic_order": "none"}, "notes_on_the_results": {"notes": ["BoltzTraP2 interpolated the bands from 11088 irreducible k-points. The sums over the Fermi surface are at 300 K, without spin–orbit coupling. The plasma frequency is Drude's, unscreened. All electrons are taken to have one mean free path λ, which isn't calculated. Correlations that make electrons heavier are left out. The figures below failed a check, so they are only a guide, and aren't given as values.", "The plasma frequency is 0.20 eV in the ab plane and 0.34 along c, with a root mean square of 0.26. The root-mean-square velocity is 4.86 × 10⁵ m/s. On their own k-mesh, these sums have 0.002 states per eV and atom at the Fermi level.", "The resistivity times λ is 6200 × 10⁻¹⁶ Ω m² in the ab plane and 2200 along c, with a harmonic mean of 3900. A product of over 999 isn't given as a value, since it is only rough, and the k-mesh's noise can make it far too low.", "With under 0.02 states per eV and atom at the Fermi level the sums are unsure, since the k-meshes may miss or misjudge such small pockets of carriers. The valence and conduction bands overlap by next to nothing, if at all, so the number of carriers depends strongly on the temperature.", "The remaining notes are on the crystal's structure and ground state.", "The ground state's bands, in r²SCAN, touch or overlap only slightly, and that functional can close a real gap."]}, "run_times": {"this_property": ["r²SCAN single point with band energies, 2 runs (9 atoms, 200 k-points): 22 s (bands at 48 k-points) and 37 s (bands at 126 k-points) on 4 vCPUs (AMD EPYC).", "r²SCAN single point with band energies, 19 runs (9 atoms, 200 k-points): from 12 s (bands at 252 k-points) to 73 s (bands at 1,584 k-points) on 16 vCPUs, summing to 11 min.", "BoltzTraP2, band interpolation and Boltzmann transport, 5 runs (9 atoms, 2 bands): from 2 s (48 irreducible k-points) to 20 s (1,540 irreducible k-points) on 4 vCPUs (AMD EPYC), summing to 31 s.", "BoltzTraP2, band interpolation and Boltzmann transport, 2 runs (9 atoms, 2 bands): 1.7 min (4,123 irreducible k-points) and 13 min (11,088 irreducible k-points) on 32 vCPUs.", "Together these used 11 vCPU-hours."]}}